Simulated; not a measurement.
{"material": "VPd₃ on SiGe(001)", "family": "metallic compounds on silicon and germanium", "design": {"semiconductor": "SiGe", "face": "(001)", "contact": "VPd3"}, "name": "VPd₃ on SiGe(001)", "semiconductor": "SiGe", "semiconductor_face": "(001)", "contact": "VPd3", "contact_structure": "relaxed from COD 2311010", "contact_space_group": "I4/mmm", "spin": "none, so any magnetic order is left out", "terminating_element": null, "segregated_element": null, "method": "Periodic cells of alternating semiconductor and contact, each with two interfaces and its own orientation of the contact, which takes the strain. The learned potential PET-MAD chose each cell's endings and arrangement. Our DFT code then relaxed all but the semiconductor's middle in r²SCAN (PAW, 480 eV). A barrier joins r²SCAN's Fermi level to the bulk's HSE06 band edges through the electrostatic potential in that middle, with spin–orbit coupling in the valence edge. It and the interface energy are means of the cell's two interfaces. The interface energy is against the bulk semiconductor and the strained contact, whose strain energy is the learned potential's, at the chemical potentials given, and against the pure element for any added atoms. A relaxation has settled once its forces are under 0.12 eV/Å and the next step promises under 0.03 eV, or once they are under 0.35 eV/Å and two steps have gained under 0.03 eV.", "check_against_measurements": {"summary": "This method failed its comparison with measurements on such contacts. Against published barriers of 12 compound contacts on Si and Ge, half of them sputtered nitrides and most with one reading, it was 0.30 eV off (root mean square). The difference between two contacts was 0.36 eV off, which is worse than the 0.26 eV of predicting none, and had the right sign in only 7 of 18 pairs that differ by 0.2 eV or more. Three of the nitrides, including the worst miss, had an amorphous layer at the interface, which the calculation lacks, but it fails without them too. SiGe and interface energies are unchecked. So these values are this method's, and aren't known to be a real contact's.", "properties": {}}, "notes": ["every interface is clean and at 0 K; the search lets the outer 3 to 4 Å of each crystal mix, which for a reactive metal can take up most or all of the contact, as that may be only 11 Å thick", "the search is short and can miss the lowest arrangement, and the barriers have no image lowering or band bending", "the k-mesh is shifted to leave out the zone's centre, so states at a band's very edge aren't sampled; a negative barrier means that the Fermi level lies in the band, and its size is rough", "VASP supplied the band edges' small steps from the k-mesh to the true extrema, and the spin–orbit shift", "SiGe is an ordered crystal, which stands for the alloy with equal parts"], "caution": "Some of these results are doubtful; see the notes after them.", "electron_barrier_eV": 0.72, "hole_barrier_eV": 0.32, "hse06_band_gap_eV": 1.03, "interface_energy_J_per_m2": -0.45, "values_are": "means over the cells", "cells_without_a_result": 0, "barrier_standard_error_eV": 0.08, "barrier_standard_error_is": "from these cells' scatter", "chemical_potentials_against_the_elements_eV": {"Si": 0.01, "Ge": 0.01, "V": -0.51, "Pd": -0.16}, "cells": [{"contact_face": "(100)", "contact_strains_percent": [2.1, 1.2], "area_angstrom2": 61.5, "formula": "Ge35Pd42Si36V10", "electron_barrier_eV": 0.86, "hole_barrier_eV": 0.18, "interface_energy_J_per_m2": -0.66, "depth_of_the_deepest_atom_whose_bonding_differs_from_the_bulks_angstrom": 4.1, "k_mesh": [4, 4, 1], "largest_force_eV_per_angstrom": 0.111, "relaxation_settled": true, "thickest_mixed_layer_angstrom": 2.6, "contact_atoms": 52, "contact_atoms_over_3.6_angstrom_from_the_semiconductors": 17, "structure_from_the_learned_potential": {"lattice_angstrom": [[7.841, 0.0, 0.0], [0.0, 7.841, 0.0], [1.956, -1.72, 36.041]], "species": ["V", "Pd", "Pd", "Pd", "Pd", "V", "Pd", "Pd", "Si", "Si", "Si", "Ge", "Pd", "Pd", "Pd", "Si", "Pd", "Pd", "Pd", "Ge", "Ge", "Ge", "Ge", "Si", "Si", "Si", "Si", "Ge", "Ge", "Ge", "Ge", "Si", "Si", "Si", "Si", "Ge", "Ge", "Ge", "Ge", "Si", "Si", "Si", "Si", "Ge", "Ge", "Ge", "Ge", "Si", "Si", "Si", "Si", "Ge", "Ge", "Ge", "Ge", "Si", "Si", "Si", "Si", "Ge", "Ge", "Ge", "Ge", "Si", "Si", "Si", "Si", "Ge", "Ge", "Ge", "Ge", "Si", "Si", "Si", "Si", "Ge", "Ge", "Ge", "Ge", "Pd", "Pd", "Si", "Si", "Pd", "Pd", "Pd", "Pd", "Ge", "Ge", "Si", "Si", "Pd", "Pd", "Pd", "Pd", "Pd", "Pd", "V", "V", "Pd", "Pd", "V", "V", "Pd", "Pd", "Pd", "Pd", "Pd", "Pd", "V", "V", "Pd", "Pd", "Pd", "Pd", "Pd", "Pd", "V", "V", "Pd", "Pd", "Pd", "Pd"], "cartesian_positions_angstrom": [[5.876, 5.691, -15.125], [7.744, 7.679, -14.968], [7.812, 3.809, -14.878], [5.762, 1.776, -14.83], [1.999, 1.804, -14.788], [1.916, 5.726, -14.838], [3.929, 3.831, -14.778], [3.878, 7.58, -14.674], [1.542, 7.782, -13.301], [5.961, 3.654, -13.286], [6.064, 7.729, -13.244], [1.957, 3.811, -13.109], [7.469, 5.767, -12.934], [7.746, 1.857, -12.819], [4.617, 5.65, -12.766], [3.797, 7.821, -12.229], [5.351, 1.668, -11.668], [2.086, 6.117, -11.633], [2.31, 1.701, -11.614], [7.798, 2.66, -10.464], [7.781, 5.223, -10.474], [4.044, 5.259, -10.279], [3.887, 2.817, -10.039], [1.945, 5.812, -9.096], [5.918, 2.01, -9.063], [1.863, 2.015, -9.044], [5.964, 5.813, -9.004], [1.948, 7.822, -7.73], [5.898, 0.006, -7.708], [1.928, 3.93, -7.578], [5.909, 3.912, -7.548], [3.913, 3.92, -6.228], [3.915, 0.0, -6.296], [0.002, 3.922, -6.188], [0.009, 0.002, -6.278], [3.921, 5.881, -4.852], [3.921, 1.96, -4.852], [0.0, 5.881, -4.852], [0.0, 1.96, -4.852], [5.881, 1.96, -3.465], [5.881, 5.881, -3.465], [1.96, 1.96, -3.465], [1.96, 5.881, -3.465], [5.881, 3.921, -2.079], [5.881, 0.0, -2.079], [1.96, 3.921, -2.079], [1.96, 0.0, -2.079], [0.0, 0.0, -0.693], [0.0, 3.921, -0.693], [3.921, 0.0, -0.693], [3.921, 3.921, -0.693], [0.0, 1.96, 0.693], [0.0, 5.881, 0.693], [3.921, 1.96, 0.693], [3.921, 5.881, 0.693], [1.96, 5.881, 2.079], [1.96, 1.96, 2.079], [5.881, 5.881, 2.079], [5.881, 1.96, 2.079], [1.96, 0.0, 3.465], [1.96, 3.921, 3.465], [5.881, 0.0, 3.465], [5.881, 3.921, 3.465], [3.921, 3.921, 4.852], [3.921, 0.0, 4.852], [7.841, 3.921, 4.852], [7.841, 0.0, 4.852], [3.925, 5.875, 6.244], [3.924, 1.957, 6.194], [7.836, 5.859, 6.27], [7.836, 1.978, 6.261], [1.997, 2.033, 7.626], [5.842, 2.039, 7.654], [1.954, 5.779, 7.699], [5.882, 5.791, 7.716], [2.059, 7.854, 8.87], [5.732, 0.019, 8.902], [5.319, 3.892, 9.118], [2.481, 3.877, 9.107], [-0.012, 5.059, 9.546], [7.673, 2.308, 9.787], [-0.021, 7.462, 10.173], [3.867, 7.607, 10.531], [1.839, 0.831, 11.246], [5.914, 0.666, 11.35], [1.935, 3.818, 11.498], [5.787, 3.825, 11.532], [3.858, 5.559, 11.775], [7.794, 5.703, 11.952], [3.885, 2.15, 12.033], [7.783, 2.243, 12.165], [-0.011, 0.074, 13.409], [3.854, 0.077, 13.375], [5.806, 5.919, 13.504], [1.943, 5.879, 13.518], [1.933, 2.097, 13.674], [5.823, 2.073, 13.676], [3.881, 3.984, 13.793], [7.8, 4.015, 13.868], [5.833, 4.027, 15.535], [1.921, 4.024, 15.565], [5.824, 0.054, 15.427], [1.924, 0.058, 15.421], [-0.04, 2.002, 15.514], [3.88, 2.006, 15.518], [-0.042, 6.034, 15.466], [3.874, 6.022, 15.457], [3.883, 0.074, 17.416], [-0.045, 0.075, 17.399], [3.893, 4.008, 17.397], [-0.051, 4.0, 17.401], [5.826, 5.998, 17.376], [1.923, 6.017, 17.399], [5.841, 2.002, 17.391], [1.927, 1.986, 17.392], [1.959, 3.994, 19.217], [5.815, 4.004, 19.283], [1.923, 0.102, 19.251], [5.823, 0.084, 19.298], [3.909, 2.042, 19.3], [-0.044, 2.034, 19.272], [3.914, 5.956, 19.312], [-0.097, 5.944, 19.259]]}, "structure_relaxed_in_r2scan": {"lattice_angstrom": [[7.841, 0.0, 0.0], [0.0, 7.841, 0.0], [1.973, -1.727, 36.004]], "species": ["V", "Pd", "Pd", "Pd", "Pd", "V", "Pd", "Pd", "Si", "Si", "Si", "Ge", "Pd", "Pd", "Pd", "Si", "Pd", "Pd", "Pd", "Ge", "Ge", "Ge", "Ge", "Si", "Si", "Si", "Si", "Ge", "Ge", "Ge", "Ge", "Si", "Si", "Si", "Si", "Ge", "Ge", "Ge", "Ge", "Si", "Si", "Si", "Si", "Ge", "Ge", "Ge", "Ge", "Si", "Si", "Si", "Si", "Ge", "Ge", "Ge", "Ge", "Si", "Si", "Si", "Si", "Ge", "Ge", "Ge", "Ge", "Si", "Si", "Si", "Si", "Ge", "Ge", "Ge", "Ge", "Si", "Si", "Si", "Si", "Ge", "Ge", "Ge", "Ge", "Pd", "Pd", "Si", "Si", "Pd", "Pd", "Pd", "Pd", "Ge", "Ge", "Si", "Si", "Pd", "Pd", "Pd", "Pd", "Pd", "Pd", "V", "V", "Pd", "Pd", "V", "V", "Pd", "Pd", "Pd", "Pd", "Pd", "Pd", "V", "V", "Pd", "Pd", "Pd", "Pd", "Pd", "Pd", "V", "V", "Pd", "Pd", "Pd", "Pd"], "cartesian_positions_angstrom": [[5.86, 5.701, -15.114], [7.752, 7.694, -14.955], [7.802, 3.788, -14.87], [5.74, 1.784, -14.818], [1.981, 1.8, -14.762], [1.868, 5.726, -14.859], [3.91, 3.848, -14.757], [3.84, 7.576, -14.673], [1.506, 7.791, -13.24], [5.961, 3.671, -13.297], [6.013, 7.711, -13.287], [1.946, 3.797, -13.123], [7.481, 5.776, -12.937], [7.726, 1.814, -12.779], [4.669, 5.665, -12.731], [3.751, 7.767, -12.17], [5.227, 1.72, -11.879], [2.099, 5.997, -11.72], [2.325, 1.726, -11.652], [7.803, 2.636, -10.441], [7.799, 5.197, -10.455], [4.029, 5.248, -10.235], [3.933, 2.8, -10.063], [1.945, 5.822, -9.09], [5.929, 2.023, -9.028], [1.902, 2.007, -9.055], [5.973, 5.827, -9.003], [1.957, 7.825, -7.733], [5.903, 0.008, -7.702], [1.934, 3.927, -7.593], [5.919, 3.929, -7.536], [3.916, 3.92, -6.227], [3.919, -0.002, -6.296], [0.017, 3.923, -6.186], [0.016, 0.002, -6.28], [3.921, 5.881, -4.852], [3.921, 1.96, -4.852], [0.0, 5.881, -4.852], [0.0, 1.96, -4.852], [5.881, 1.96, -3.465], [5.881, 5.881, -3.465], [1.96, 1.96, -3.465], [1.96, 5.881, -3.465], [5.881, 3.921, -2.079], [5.881, 0.0, -2.079], [1.96, 3.921, -2.079], [1.96, 0.0, -2.079], [0.0, 0.0, -0.693], [0.0, 3.921, -0.693], [3.921, 0.0, -0.693], [3.921, 3.921, -0.693], [0.0, 1.96, 0.693], [0.0, 5.881, 0.693], [3.921, 1.96, 0.693], [3.921, 5.881, 0.693], [1.96, 5.881, 2.079], [1.96, 1.96, 2.079], [5.881, 5.881, 2.079], [5.881, 1.96, 2.079], [1.96, 0.0, 3.465], [1.96, 3.921, 3.465], [5.881, 0.0, 3.465], [5.881, 3.921, 3.465], [3.921, 3.921, 4.852], [3.921, 0.0, 4.852], [7.841, 3.921, 4.852], [7.841, 0.0, 4.852], [3.916, 5.88, 6.255], [3.915, 1.962, 6.185], [7.834, 5.868, 6.266], [7.835, 1.979, 6.268], [2.001, 2.061, 7.629], [5.822, 2.056, 7.632], [1.949, 5.769, 7.7], [5.877, 5.767, 7.706], [2.068, 7.865, 8.88], [5.71, 0.02, 8.882], [5.32, 3.88, 9.15], [2.489, 3.88, 9.149], [-0.026, 5.1, 9.618], [7.798, 2.297, 9.852], [-0.031, 7.492, 10.216], [3.884, 7.543, 10.56], [1.894, 0.776, 11.269], [5.88, 0.759, 11.27], [1.899, 3.824, 11.556], [5.863, 3.825, 11.566], [3.881, 5.544, 11.842], [7.796, 5.71, 12.01], [3.887, 2.152, 12.065], [7.804, 2.211, 12.207], [-0.033, 0.066, 13.425], [3.879, 0.072, 13.408], [5.815, 5.919, 13.556], [1.945, 5.916, 13.547], [1.937, 2.07, 13.692], [5.83, 2.063, 13.69], [3.875, 3.979, 13.82], [7.814, 4.006, 13.915], [5.838, 4.008, 15.554], [1.924, 4.016, 15.574], [5.814, 0.052, 15.443], [1.952, 0.048, 15.447], [-0.038, 1.993, 15.527], [3.883, 2.012, 15.532], [-0.037, 6.016, 15.484], [3.873, 5.998, 15.474], [3.876, 0.067, 17.413], [-0.042, 0.065, 17.406], [3.904, 4.006, 17.406], [-0.064, 3.996, 17.398], [5.829, 6.001, 17.371], [1.918, 6.007, 17.403], [5.842, 1.984, 17.4], [1.924, 1.983, 17.396], [1.988, 3.989, 19.21], [5.796, 3.997, 19.259], [1.928, 0.1, 19.236], [5.838, 0.079, 19.284], [3.912, 2.024, 19.302], [-0.046, 2.041, 19.263], [3.917, 5.959, 19.291], [-0.098, 5.924, 19.257]]}}, {"contact_face": "(001)", "contact_strains_percent": [2.1, 2.1], "area_angstrom2": 76.9, "formula": "Ge40Pd57Si44V15", "electron_barrier_eV": 0.76, "hole_barrier_eV": 0.28, "interface_energy_J_per_m2": -0.34, "rough_electron_barriers_at_the_semiconductors_upper_and_lower_faces_from_the_field_in_its_middle_eV": [0.82, 0.7], "depth_of_the_deepest_atom_whose_bonding_differs_from_the_bulks_angstrom": 4.3, "k_mesh": [4, 4, 1], "largest_force_eV_per_angstrom": 0.09, "relaxation_settled": true, "thickest_mixed_layer_angstrom": 5.2, "contact_atoms": 72, "contact_atoms_over_3.6_angstrom_from_the_semiconductors": 19, "structure_from_the_learned_potential": {"lattice_angstrom": [[3.921, 7.841, 0.0], [-7.841, 3.921, 0.0], [3.378, 1.253, 35.896]], "species": ["Si", "V", "V", "V", "V", "V", "Pd", "Pd", "Pd", "Pd", "Ge", "Si", "Si", "Pd", "Pd", "Si", "Pd", "Pd", "Pd", "Pd", "Pd", "Si", "Pd", "Pd", "Pd", "Ge", "Ge", "Ge", "Ge", "Pd", "Si", "Si", "Si", "Si", "Si", "Ge", "Ge", "Ge", "Ge", "Ge", "Si", "Si", "Si", "Si", "Si", "Ge", "Ge", "Ge", "Ge", "Ge", "Si", "Si", "Si", "Si", "Si", "Ge", "Ge", "Ge", "Ge", "Ge", "Si", "Si", "Si", "Si", "Si", "Ge", "Ge", "Ge", "Ge", "Ge", "Si", "Si", "Si", "Si", "Si", "Ge", "Ge", "Ge", "Ge", "Ge", "Si", "Si", "Si", "Si", "Si", "Ge", "Ge", "Ge", "Ge", "Ge", "Si", "Pd", "Si", "Si", "Si", "Si", "Pd", "Ge", "Ge", "Ge", "Ge", "Ge", "Pd", "Pd", "Pd", "Pd", "Pd", "Pd", "Pd", "Pd", "Pd", "Pd", "Si", "Si", "Si", "Si", "Pd", "Pd", "Pd", "V", "Pd", "V", "V", "Pd", "V", "V", "Pd", "Pd", "Pd", "Pd", "Pd", "Pd", "Pd", "Pd", "Pd", "Pd", "V", "V", "V", "V", "V", "Pd", "Pd", "Pd", "Pd", "Pd", "Pd", "Pd", "Pd", "Pd", "Pd", "Pd", "Pd", "Pd", "Pd", "Pd"], "cartesian_positions_angstrom": [[-1.972, 9.402, -15.653], [-4.998, 6.773, -14.895], [0.473, 6.32, -14.832], [-0.455, 0.777, -14.825], [0.653, 8.895, -14.74], [-2.792, 3.571, -14.746], [-5.649, 3.843, -14.604], [-0.211, 3.7, -14.408], [-4.264, 9.683, -14.606], [-2.31, 7.264, -14.478], [1.846, 4.591, -13.226], [-1.404, 5.461, -13.128], [1.907, 7.316, -13.157], [-3.788, 5.346, -13.049], [-4.109, 2.635, -12.698], [-2.165, 9.42, -13.186], [-1.504, 1.884, -12.828], [-6.479, 5.877, -12.943], [-3.607, 11.205, -12.386], [-0.505, 7.67, -12.321], [-3.794, 8.037, -12.127], [0.046, 3.676, -11.71], [1.832, 7.711, -10.763], [-2.252, 3.989, -10.996], [-5.353, 4.174, -10.816], [0.015, 9.64, -10.411], [-0.068, 5.885, -10.499], [-3.937, 9.751, -10.386], [-3.894, 6.166, -10.499], [0.02, 1.682, -10.474], [-1.843, 2.001, -9.096], [-1.959, 9.869, -9.039], [-5.968, 5.868, -9.092], [1.929, 5.865, -9.023], [-1.982, 5.89, -9.043], [1.961, 7.86, -7.641], [-1.968, 3.931, -7.63], [-5.864, 3.964, -7.614], [-5.894, 7.805, -7.652], [-1.957, 7.872, -7.65], [-0.007, 7.847, -6.251], [-3.913, 3.922, -6.236], [-3.921, 7.842, -6.26], [0.003, -0.001, -6.248], [-0.004, 3.92, -6.246], [-3.921, 1.96, -4.852], [-3.921, 5.881, -4.852], [-3.921, 9.802, -4.852], [0.0, 1.96, -4.852], [0.0, 5.881, -4.852], [1.96, 5.881, -3.465], [-1.96, 1.96, -3.465], [-1.96, 5.881, -3.465], [-1.96, 9.802, -3.465], [-5.881, 5.881, -3.465], [1.96, 7.841, -2.079], [-1.96, 3.921, -2.079], [-1.96, 7.841, -2.079], [-5.881, 3.921, -2.079], [1.96, 3.921, -2.079], [-3.921, 7.841, -0.693], [0.0, 0.0, -0.693], [0.0, 3.921, -0.693], [0.0, 7.841, -0.693], [-3.921, 3.921, -0.693], [-3.921, 9.802, 0.693], [0.0, 1.96, 0.693], [0.0, 5.881, 0.693], [-3.921, 1.96, 0.693], [-3.921, 5.881, 0.693], [-1.96, 5.881, 2.079], [-1.96, 9.802, 2.079], [-5.881, 5.881, 2.079], [1.96, 5.881, 2.079], [-1.96, 1.96, 2.079], [-1.96, 7.841, 3.465], [-5.881, 3.921, 3.465], [1.96, 3.921, 3.465], [1.96, 7.841, 3.465], [-1.96, 3.921, 3.465], [0.0, 3.921, 4.852], [0.0, 7.841, 4.852], [-3.921, 3.921, 4.852], [-3.921, 7.841, 4.852], [0.0, 0.0, 4.852], [-0.002, 5.877, 6.285], [-3.946, 1.979, 6.152], [-3.879, 5.88, 6.275], [-3.957, 9.799, 6.264], [0.035, 1.94, 6.239], [-1.948, 5.878, 7.734], [-1.405, 7.921, 8.832], [1.946, 5.911, 7.783], [-2.009, 1.865, 7.556], [-1.93, 9.811, 7.598], [-5.852, 5.894, 7.709], [-0.116, 1.847, 9.185], [1.154, 4.054, 9.147], [1.175, 7.921, 9.045], [-2.079, 3.645, 9.152], [-3.691, 8.358, 9.542], [-6.057, 3.88, 9.151], [-4.177, 2.336, 9.738], [-4.526, 10.762, 9.826], [-2.313, 5.811, 10.152], [-5.041, 6.365, 10.102], [-0.381, 4.041, 11.142], [-0.113, 7.01, 11.325], [-3.562, 4.038, 11.714], [-1.737, 1.242, 11.364], [-2.563, 9.415, 11.489], [-6.594, 4.522, 11.567], [2.22, 6.535, 11.922], [-6.145, 7.248, 12.056], [-3.334, 7.026, 11.95], [-4.069, 1.568, 11.999], [-1.88, 5.527, 13.191], [-4.538, 8.704, 13.248], [0.006, 2.275, 13.374], [-4.857, 5.679, 13.446], [-5.281, 3.051, 13.496], [0.613, 5.198, 13.519], [-7.912, 3.568, 13.58], [1.052, 7.956, 13.572], [-2.458, 2.83, 13.682], [-1.672, 8.169, 13.69], [-2.926, 9.75, 15.363], [-1.289, 1.171, 15.511], [-3.667, 4.328, 15.412], [-6.052, 7.443, 15.243], [-0.533, 6.648, 15.416], [-3.305, 7.014, 15.276], [2.23, 6.263, 15.372], [-4.08, 1.581, 15.511], [-6.412, 4.705, 15.408], [-0.925, 3.96, 15.401], [1.023, 7.735, 17.284], [-5.306, 3.132, 17.278], [0.333, 2.37, 17.271], [-2.137, 5.552, 17.272], [-4.457, 8.635, 17.302], [-1.832, 8.151, 17.305], [-7.926, 3.437, 17.334], [-2.462, 2.792, 17.313], [-4.894, 6.019, 17.262], [0.743, 5.086, 17.288], [-4.113, 1.481, 19.061], [-6.405, 4.729, 19.24], [-0.797, 3.936, 19.146], [-3.291, 7.069, 19.357], [2.178, 6.305, 19.291], [-0.531, 6.602, 19.25], [-2.881, 9.79, 19.346], [-1.251, 1.138, 19.112], [-3.751, 4.403, 19.035], [-5.982, 7.467, 19.326]]}, "structure_relaxed_in_r2scan": {"lattice_angstrom": [[3.921, 7.841, 0.0], [-7.841, 3.921, 0.0], [3.393, 1.256, 35.86]], "species": ["Si", "V", "V", "V", "V", "V", "Pd", "Pd", "Pd", "Pd", "Ge", "Si", "Si", "Pd", "Pd", "Si", "Pd", "Pd", "Pd", "Pd", "Pd", "Si", "Pd", "Pd", "Pd", "Ge", "Ge", "Ge", "Ge", "Pd", "Si", "Si", "Si", "Si", "Si", "Ge", "Ge", "Ge", "Ge", "Ge", "Si", "Si", "Si", "Si", "Si", "Ge", "Ge", "Ge", "Ge", "Ge", "Si", "Si", "Si", "Si", "Si", "Ge", "Ge", "Ge", "Ge", "Ge", "Si", "Si", "Si", "Si", "Si", "Ge", "Ge", "Ge", "Ge", "Ge", "Si", "Si", "Si", "Si", "Si", "Ge", "Ge", "Ge", "Ge", "Ge", "Si", "Si", "Si", "Si", "Si", "Ge", "Ge", "Ge", "Ge", "Ge", "Si", "Pd", "Si", "Si", "Si", "Si", "Pd", "Ge", "Ge", "Ge", "Ge", "Ge", "Pd", "Pd", "Pd", "Pd", "Pd", "Pd", "Pd", "Pd", "Pd", "Pd", "Si", "Si", "Si", "Si", "Pd", "Pd", "Pd", "V", "Pd", "V", "V", "Pd", "V", "V", "Pd", "Pd", "Pd", "Pd", "Pd", "Pd", "Pd", "Pd", "Pd", "Pd", "V", "V", "V", "V", "V", "Pd", "Pd", "Pd", "Pd", "Pd", "Pd", "Pd", "Pd", "Pd", "Pd", "Pd", "Pd", "Pd", "Pd", "Pd"], "cartesian_positions_angstrom": [[-2.015, 9.38, -15.647], [-4.98, 6.712, -14.86], [0.47, 6.343, -14.797], [-0.423, 0.762, -14.815], [0.554, 8.871, -14.683], [-2.862, 3.713, -14.792], [-5.65, 3.888, -14.627], [-0.332, 3.767, -14.343], [-4.308, 9.732, -14.604], [-2.337, 7.176, -14.464], [1.848, 4.522, -13.309], [-1.453, 5.486, -13.004], [1.982, 7.363, -13.15], [-3.828, 5.331, -12.98], [-4.164, 2.649, -12.694], [-2.15, 9.341, -13.22], [-1.545, 1.879, -12.81], [-6.572, 5.846, -12.974], [-3.532, 11.138, -12.362], [-0.471, 7.651, -12.364], [-3.806, 8.031, -12.148], [0.016, 3.678, -11.745], [1.837, 7.715, -10.753], [-2.297, 3.924, -10.972], [-5.351, 4.197, -10.746], [0.022, 9.646, -10.421], [-0.052, 5.884, -10.518], [-3.9, 9.709, -10.363], [-3.896, 6.192, -10.463], [0.02, 1.696, -10.462], [-1.824, 2.018, -9.068], [-1.938, 9.837, -9.001], [-5.99, 5.889, -9.058], [1.956, 5.866, -9.026], [-1.956, 5.888, -9.045], [1.975, 7.86, -7.637], [-1.958, 3.94, -7.622], [-5.863, 3.959, -7.612], [-5.887, 7.82, -7.638], [-1.943, 7.849, -7.629], [0.008, 7.846, -6.242], [-3.909, 3.923, -6.232], [-3.912, 7.841, -6.25], [0.011, -0.004, -6.237], [0.001, 3.923, -6.235], [-3.921, 1.96, -4.852], [-3.921, 5.881, -4.852], [-3.921, 9.802, -4.852], [0.0, 1.96, -4.852], [0.0, 5.881, -4.852], [1.96, 5.881, -3.465], [-1.96, 1.96, -3.465], [-1.96, 5.881, -3.465], [-1.96, 9.802, -3.465], [-5.881, 5.881, -3.465], [1.96, 7.841, -2.079], [-1.96, 3.921, -2.079], [-1.96, 7.841, -2.079], [-5.881, 3.921, -2.079], [1.96, 3.921, -2.079], [-3.921, 7.841, -0.693], [0.0, 0.0, -0.693], [0.0, 3.921, -0.693], [0.0, 7.841, -0.693], [-3.921, 3.921, -0.693], [-3.921, 9.802, 0.693], [0.0, 1.96, 0.693], [0.0, 5.881, 0.693], [-3.921, 1.96, 0.693], [-3.921, 5.881, 0.693], [-1.96, 5.881, 2.079], [-1.96, 9.802, 2.079], [-5.881, 5.881, 2.079], [1.96, 5.881, 2.079], [-1.96, 1.96, 2.079], [-1.96, 7.841, 3.465], [-5.881, 3.921, 3.465], [1.96, 3.921, 3.465], [1.96, 7.841, 3.465], [-1.96, 3.921, 3.465], [0.0, 3.921, 4.852], [0.0, 7.841, 4.852], [-3.921, 3.921, 4.852], [-3.921, 7.841, 4.852], [0.0, 0.0, 4.852], [0.024, 5.877, 6.28], [-3.934, 1.985, 6.138], [-3.883, 5.882, 6.268], [-3.928, 9.792, 6.298], [0.067, 1.955, 6.24], [-1.937, 5.933, 7.677], [-1.364, 7.896, 8.87], [1.954, 5.886, 7.81], [-1.985, 1.879, 7.492], [-1.875, 9.801, 7.623], [-5.81, 5.873, 7.736], [-0.055, 1.848, 9.182], [1.114, 4.105, 9.29], [1.2, 7.982, 9.017], [-2.088, 3.535, 9.21], [-3.637, 8.309, 9.607], [-6.046, 3.873, 9.182], [-4.185, 2.322, 9.813], [-4.598, 10.671, 9.88], [-2.433, 5.76, 10.018], [-5.103, 6.386, 10.122], [-0.534, 4.03, 11.213], [-0.37, 7.038, 11.47], [-3.599, 4.091, 11.741], [-1.782, 1.182, 11.31], [-2.533, 9.455, 11.508], [-6.586, 4.541, 11.564], [2.09, 6.525, 11.984], [-6.25, 7.305, 12.075], [-3.173, 6.975, 11.951], [-4.055, 1.606, 12.056], [-1.931, 5.462, 13.325], [-4.519, 8.637, 13.184], [-0.039, 2.226, 13.35], [-4.892, 5.693, 13.376], [-5.294, 3.065, 13.518], [0.582, 5.203, 13.503], [-7.911, 3.533, 13.508], [1.03, 7.966, 13.595], [-2.465, 2.833, 13.716], [-1.694, 8.163, 13.717], [-2.958, 9.752, 15.342], [-1.287, 1.15, 15.512], [-3.699, 4.335, 15.431], [-6.062, 7.42, 15.199], [-0.546, 6.644, 15.462], [-3.333, 7.014, 15.281], [2.22, 6.237, 15.358], [-4.108, 1.578, 15.517], [-6.423, 4.688, 15.418], [-0.931, 3.936, 15.422], [1.027, 7.733, 17.268], [-5.317, 3.11, 17.288], [0.308, 2.345, 17.242], [-2.164, 5.545, 17.248], [-4.477, 8.641, 17.3], [-1.887, 8.191, 17.292], [-7.939, 3.406, 17.338], [-2.483, 2.768, 17.289], [-4.915, 6.052, 17.265], [0.768, 5.019, 17.272], [-4.126, 1.464, 19.059], [-6.419, 4.733, 19.217], [-0.823, 3.918, 19.116], [-3.315, 7.073, 19.33], [2.138, 6.313, 19.272], [-0.562, 6.59, 19.145], [-2.901, 9.781, 19.386], [-1.256, 1.137, 19.097], [-3.768, 4.395, 19.015], [-6.01, 7.458, 19.369]]}}, {"contact_face": "(110)", "contact_strains_percent": [1.2, -3.7], "area_angstrom2": 61.5, "formula": "Ge34Pd54Si35V15", "electron_barrier_eV": 0.76, "hole_barrier_eV": 0.28, "interface_energy_J_per_m2": -0.47, "depth_of_the_deepest_atom_whose_bonding_differs_from_the_bulks_angstrom": 4.1, "k_mesh": [4, 4, 1], "largest_force_eV_per_angstrom": 0.04, "relaxation_settled": true, "thickest_mixed_layer_angstrom": 3.4, "contact_atoms": 69, "contact_atoms_over_3.6_angstrom_from_the_semiconductors": 30, "structure_from_the_learned_potential": {"lattice_angstrom": [[-7.841, 0.0, 0.0], [-3.921, -7.841, 0.0], [0.812, 3.337, 38.886]], "species": ["Pd", "Pd", "Pd", "Pd", "Pd", "Pd", "V", "V", "V", "Pd", "Pd", "Pd", "Si", "Si", "Si", "Pd", "Pd", "Ge", "Pd", "Pd", "Pd", "Pd", "Pd", "Ge", "Ge", "Si", "Si", "Si", "Si", "Ge", "Ge", "Ge", "Ge", "Si", "Si", "Si", "Si", "Ge", "Ge", "Ge", "Ge", "Si", "Si", "Si", "Si", "Ge", "Ge", "Ge", "Ge", "Si", "Si", "Si", "Si", "Ge", "Ge", "Ge", "Ge", "Si", "Si", "Si", "Si", "Ge", "Ge", "Ge", "Ge", "Si", "Si", "Si", "Si", "Ge", "Ge", "Ge", "Ge", "Si", "Si", "Si", "Si", "Ge", "Ge", "Ge", "Ge", "Pd", "Si", "Si", "Si", "Pd", "Pd", "Pd", "Pd", "Pd", "Ge", "Ge", "Pd", "Pd", "Ge", "Si", "Pd", "Pd", "Pd", "V", "V", "V", "Pd", "Pd", "Pd", "Pd", "Pd", "Pd", "V", "V", "V", "Pd", "Pd", "Pd", "Pd", "Pd", "Pd", "Pd", "Pd", "Pd", "V", "V", "V", "Pd", "Pd", "Pd", "Pd", "Pd", "Pd", "Pd", "Pd", "Pd", "V", "V", "V", "Pd", "Pd", "Pd"], "cartesian_positions_angstrom": [[-5.271, -5.061, -15.03], [-5.245, 0.163, -15.028], [-9.219, -2.466, -14.98], [-1.376, 0.177, -14.991], [-5.26, -2.45, -14.952], [-9.136, -5.093, -14.875], [-3.283, -1.162, -13.933], [-7.253, -3.764, -13.843], [-11.181, -6.281, -13.788], [-3.211, -3.693, -13.278], [-7.326, -1.156, -13.464], [-7.077, -6.504, -13.105], [-5.369, 0.151, -12.671], [-5.265, -4.774, -12.673], [-8.987, -2.917, -12.311], [-5.19, -2.19, -12.094], [-9.348, -5.351, -11.762], [-4.705, -7.397, -11.985], [-2.733, -1.013, -11.423], [-6.895, -4.164, -11.058], [-7.906, -1.633, -10.597], [-9.447, -7.863, -10.244], [-4.073, -5.23, -10.599], [-7.42, -6.523, -10.523], [-3.985, -2.766, -9.983], [-6.147, -2.102, -9.049], [-10.053, -5.741, -9.266], [-1.821, -1.902, -9.068], [-5.672, -5.821, -8.992], [-5.912, 0.023, -7.681], [-1.937, 0.019, -7.627], [-9.738, -3.907, -7.689], [-5.955, -3.954, -7.53], [-3.915, -7.839, -6.252], [-7.862, -7.827, -6.286], [-7.886, -3.935, -6.193], [-3.892, -3.912, -6.273], [-3.921, -5.881, -4.852], [-7.841, -5.881, -4.852], [-7.841, -1.96, -4.852], [-3.921, -1.96, -4.852], [-5.881, -1.96, -3.465], [-1.96, -1.96, -3.465], [-5.881, -5.881, -3.465], [-9.802, -5.881, -3.465], [-9.802, -7.841, -2.079], [-5.881, -7.841, -2.079], [-5.881, -3.921, -2.079], [-1.96, -3.921, -2.079], [-3.921, -3.921, -0.693], [-7.841, -3.921, -0.693], [0.0, 0.0, -0.693], [-3.921, 0.0, -0.693], [-3.921, -1.96, 0.693], [-7.841, -1.96, 0.693], [-3.921, -5.881, 0.693], [-7.841, -5.881, 0.693], [-9.802, -5.881, 2.079], [-5.881, -5.881, 2.079], [-5.881, -1.96, 2.079], [-1.96, -1.96, 2.079], [-1.96, -3.921, 3.465], [-5.881, -3.921, 3.465], [-9.802, -7.841, 3.465], [-5.881, -7.841, 3.465], [-7.841, -7.841, 4.852], [-3.921, -7.841, 4.852], [-3.921, -3.921, 4.852], [-7.841, -3.921, 4.852], [-7.853, -5.899, 6.27], [-3.926, -5.889, 6.246], [-3.892, -1.948, 6.227], [-7.85, -1.955, 6.238], [-5.862, -1.942, 7.577], [-1.958, -1.921, 7.668], [-5.87, -5.918, 7.675], [-9.837, -5.941, 7.699], [-5.867, -3.893, 8.968], [-9.754, -3.929, 8.997], [-5.961, -0.096, 9.131], [-5.855, -7.838, 9.152], [-3.845, -6.099, 9.912], [-7.779, -3.342, 10.355], [-3.912, -3.694, 10.449], [-3.946, -0.075, 10.564], [-7.948, -0.963, 10.601], [-5.444, -1.936, 11.288], [-9.686, -4.666, 11.557], [-2.668, -1.934, 11.71], [-5.905, -6.824, 11.787], [-3.348, -6.779, 12.288], [-7.243, -4.768, 12.278], [-8.54, -7.085, 12.71], [-4.434, -4.374, 12.72], [-8.373, -1.554, 13.055], [-4.431, -1.734, 13.382], [-6.498, -2.989, 13.953], [-2.495, -0.408, 14.172], [-10.301, -5.564, 14.264], [-6.481, -0.373, 14.393], [-2.442, -3.121, 14.399], [-6.406, -5.697, 14.437], [-4.523, -4.322, 15.575], [-8.296, -4.336, 15.6], [-4.457, -6.942, 15.603], [-8.379, -6.956, 15.61], [-8.378, -1.728, 15.651], [-4.48, -1.734, 15.704], [-6.428, -3.034, 17.019], [-2.481, -0.41, 17.0], [-10.332, -5.638, 16.971], [-2.494, -3.048, 16.999], [-6.422, -0.409, 17.035], [-6.413, -5.654, 17.042], [-8.386, -1.728, 18.4], [-8.376, -6.955, 18.384], [-4.453, -4.338, 18.367], [-8.381, -4.342, 18.376], [-4.446, -1.726, 18.41], [-4.456, -6.954, 18.387], [-6.416, -5.649, 19.733], [-2.495, -3.038, 19.743], [-6.415, -0.424, 19.74], [-10.337, -5.652, 19.753], [-6.418, -3.035, 19.76], [-2.491, -0.412, 19.78], [-8.389, -4.342, 21.11], [-4.452, -1.731, 21.127], [-4.446, -6.956, 21.133], [-8.388, -6.961, 21.142], [-4.445, -4.341, 21.124], [-8.379, -1.73, 21.164], [-2.478, -0.435, 22.501], [-10.352, -5.657, 22.511], [-6.411, -3.033, 22.468], [-6.421, -0.423, 22.487], [-6.419, -5.652, 22.444], [-2.487, -3.032, 22.509]]}, "structure_relaxed_in_r2scan": {"lattice_angstrom": [[-7.841, 0.0, 0.0], [-3.921, -7.841, 0.0], [0.756, 3.335, 38.857]], "species": ["Pd", "Pd", "Pd", "Pd", "Pd", "Pd", "V", "V", "V", "Pd", "Pd", "Pd", "Si", "Si", "Si", "Pd", "Pd", "Ge", "Pd", "Pd", "Pd", "Pd", "Pd", "Ge", "Ge", "Si", "Si", "Si", "Si", "Ge", "Ge", "Ge", "Ge", "Si", "Si", "Si", "Si", "Ge", "Ge", "Ge", "Ge", "Si", "Si", "Si", "Si", "Ge", "Ge", "Ge", "Ge", "Si", "Si", "Si", "Si", "Ge", "Ge", "Ge", "Ge", "Si", "Si", "Si", "Si", "Ge", "Ge", "Ge", "Ge", "Si", "Si", "Si", "Si", "Ge", "Ge", "Ge", "Ge", "Si", "Si", "Si", "Si", "Ge", "Ge", "Ge", "Ge", "Pd", "Si", "Si", "Si", "Pd", "Pd", "Pd", "Pd", "Pd", "Ge", "Ge", "Pd", "Pd", "Ge", "Si", "Pd", "Pd", "Pd", "V", "V", "V", "Pd", "Pd", "Pd", "Pd", "Pd", "Pd", "V", "V", "V", "Pd", "Pd", "Pd", "Pd", "Pd", "Pd", "Pd", "Pd", "Pd", "V", "V", "V", "Pd", "Pd", "Pd", "Pd", "Pd", "Pd", "Pd", "Pd", "Pd", "V", "V", "V", "Pd", "Pd", "Pd"], "cartesian_positions_angstrom": [[-5.218, -5.063, -15.003], [-5.178, 0.173, -14.998], [-9.17, -2.466, -14.978], [-1.329, 0.175, -14.973], [-5.204, -2.448, -14.969], [-9.086, -5.082, -14.906], [-3.207, -1.169, -13.89], [-7.207, -3.769, -13.806], [-11.108, -6.313, -13.76], [-3.203, -3.73, -13.363], [-7.244, -1.154, -13.483], [-7.097, -6.444, -13.196], [-5.286, 0.14, -12.637], [-5.211, -4.788, -12.654], [-9.022, -2.867, -12.408], [-5.149, -2.181, -12.122], [-9.313, -5.319, -11.823], [-4.829, -7.462, -12.198], [-2.715, -1.034, -11.366], [-6.816, -4.226, -11.04], [-7.909, -1.672, -10.64], [-9.565, -7.806, -10.25], [-4.059, -5.31, -10.588], [-7.443, -6.553, -10.536], [-4.03, -2.799, -9.994], [-6.175, -2.081, -9.04], [-10.144, -5.775, -9.143], [-1.795, -1.901, -9.081], [-5.664, -5.829, -8.972], [-5.92, 0.021, -7.653], [-1.941, 0.007, -7.631], [-9.762, -3.885, -7.685], [-5.97, -3.941, -7.536], [-3.938, -7.842, -6.235], [-7.851, -7.828, -6.273], [-7.899, -3.936, -6.189], [-3.914, -3.906, -6.266], [-3.921, -5.881, -4.852], [-7.841, -5.881, -4.852], [-7.841, -1.96, -4.852], [-3.921, -1.96, -4.852], [-5.881, -1.96, -3.465], [-1.96, -1.96, -3.465], [-5.881, -5.881, -3.465], [-9.802, -5.881, -3.465], [-9.802, -7.841, -2.079], [-5.881, -7.841, -2.079], [-5.881, -3.921, -2.079], [-1.96, -3.921, -2.079], [-3.921, -3.921, -0.693], [-7.841, -3.921, -0.693], [0.0, 0.0, -0.693], [-3.921, 0.0, -0.693], [-3.921, -1.96, 0.693], [-7.841, -1.96, 0.693], [-3.921, -5.881, 0.693], [-7.841, -5.881, 0.693], [-9.802, -5.881, 2.079], [-5.881, -5.881, 2.079], [-5.881, -1.96, 2.079], [-1.96, -1.96, 2.079], [-1.96, -3.921, 3.465], [-5.881, -3.921, 3.465], [-9.802, -7.841, 3.465], [-5.881, -7.841, 3.465], [-7.841, -7.841, 4.852], [-3.921, -7.841, 4.852], [-3.921, -3.921, 4.852], [-7.841, -3.921, 4.852], [-7.859, -5.902, 6.263], [-3.908, -5.888, 6.243], [-3.896, -1.944, 6.236], [-7.847, -1.952, 6.238], [-5.872, -1.941, 7.583], [-1.954, -1.908, 7.666], [-5.868, -5.897, 7.638], [-9.824, -5.934, 7.698], [-5.876, -3.903, 8.97], [-9.773, -3.916, 9.01], [-5.966, -0.093, 9.14], [-5.839, -7.796, 9.142], [-3.844, -6.128, 9.982], [-7.777, -3.369, 10.365], [-3.927, -3.667, 10.45], [-3.934, -0.095, 10.621], [-7.951, -0.987, 10.649], [-5.424, -1.89, 11.305], [-9.668, -4.658, 11.546], [-2.665, -1.954, 11.723], [-5.911, -6.874, 11.772], [-3.355, -6.751, 12.359], [-7.193, -4.774, 12.264], [-8.5, -7.046, 12.763], [-4.426, -4.383, 12.72], [-8.371, -1.56, 13.087], [-4.431, -1.732, 13.396], [-6.482, -2.996, 13.935], [-2.505, -0.432, 14.172], [-10.24, -5.535, 14.269], [-6.469, -0.356, 14.375], [-2.454, -3.129, 14.437], [-6.441, -5.705, 14.443], [-4.517, -4.336, 15.564], [-8.29, -4.325, 15.631], [-4.45, -6.946, 15.576], [-8.368, -6.956, 15.637], [-8.368, -1.729, 15.642], [-4.498, -1.741, 15.713], [-6.417, -3.028, 17.058], [-2.471, -0.422, 17.008], [-10.333, -5.645, 16.984], [-2.506, -3.048, 17.017], [-6.421, -0.411, 17.049], [-6.403, -5.662, 17.04], [-8.383, -1.733, 18.396], [-8.372, -6.957, 18.387], [-4.457, -4.343, 18.367], [-8.379, -4.343, 18.378], [-4.451, -1.727, 18.41], [-4.453, -6.959, 18.371], [-6.42, -5.651, 19.734], [-2.496, -3.041, 19.754], [-6.42, -0.421, 19.741], [-10.338, -5.655, 19.744], [-6.417, -3.04, 19.764], [-2.488, -0.416, 19.773], [-8.397, -4.343, 21.116], [-4.451, -1.731, 21.126], [-4.443, -6.952, 21.119], [-8.386, -6.96, 21.126], [-4.436, -4.34, 21.116], [-8.38, -1.728, 21.152], [-2.486, -0.431, 22.466], [-10.348, -5.649, 22.48], [-6.417, -3.033, 22.441], [-6.415, -0.423, 22.466], [-6.419, -5.649, 22.427], [-2.49, -3.029, 22.509]]}}, {"contact_face": "(001)", "contact_strains_percent": [2.1, 2.1], "area_angstrom2": 61.5, "formula": "Ge36Pd47Si40V12", "electron_barrier_eV": 0.5, "hole_barrier_eV": 0.53, "interface_energy_J_per_m2": -0.33, "rough_electron_barriers_at_the_semiconductors_upper_and_lower_faces_from_the_field_in_its_middle_eV": [0.43, 0.57], "k_mesh": [4, 4, 1], "largest_force_eV_per_angstrom": 0.107, "relaxation_settled": true, "thickest_mixed_layer_angstrom": 1.4, "contact_atoms": 59, "contact_atoms_over_3.6_angstrom_from_the_semiconductors": 32, "structure_from_the_learned_potential": {"lattice_angstrom": [[7.841, 0.0, 0.0], [0.0, 7.841, 0.0], [2.005, 1.95, 39.771]], "species": ["V", "V", "V", "V", "Pd", "Pd", "Pd", "Pd", "Pd", "Pd", "Pd", "Pd", "Pd", "Pd", "Pd", "Pd", "Si", "Si", "Si", "Si", "Pd", "Ge", "Ge", "Ge", "Ge", "Si", "Si", "Si", "Si", "Ge", "Ge", "Ge", "Ge", "Si", "Si", "Si", "Si", "Ge", "Ge", "Ge", "Ge", "Si", "Si", "Si", "Si", "Ge", "Ge", "Ge", "Ge", "Si", "Si", "Si", "Si", "Ge", "Ge", "Ge", "Ge", "Si", "Si", "Si", "Si", "Ge", "Ge", "Ge", "Ge", "Si", "Si", "Si", "Si", "Ge", "Ge", "Ge", "Ge", "Si", "Si", "Si", "Si", "Ge", "Ge", "Ge", "Ge", "Si", "Si", "Si", "Si", "Ge", "Ge", "Ge", "Ge", "Pd", "Pd", "Si", "Si", "Si", "Si", "Pd", "Pd", "Pd", "Pd", "Pd", "Pd", "Pd", "Pd", "Pd", "Pd", "Pd", "Pd", "V", "V", "V", "V", "Pd", "Pd", "Pd", "Pd", "Pd", "Pd", "Pd", "Pd", "V", "V", "V", "V", "Pd", "Pd", "Pd", "Pd", "Pd", "Pd", "Pd", "Pd", "Pd", "Pd", "Pd", "Pd"], "cartesian_positions_angstrom": [[1.957, 5.877, -15.414], [5.879, 5.881, -15.409], [1.959, 1.96, -15.396], [5.878, 1.958, -15.389], [3.917, 3.862, -15.309], [7.848, 3.862, -15.308], [3.926, 0.056, -15.306], [7.838, 0.056, -15.306], [0.006, 5.879, -13.536], [3.912, 5.88, -13.535], [5.882, 3.844, -13.422], [1.96, 7.81, -13.408], [5.881, 0.065, -13.398], [1.96, 3.949, -13.399], [3.862, 1.96, -13.328], [0.059, 1.96, -13.326], [3.906, 7.773, -11.927], [0.016, 7.771, -11.926], [3.914, 3.996, -11.926], [7.848, 3.997, -11.925], [5.883, 5.85, -11.485], [7.829, 1.965, -10.528], [3.933, 1.965, -10.528], [3.717, 5.891, -10.358], [0.206, 5.89, -10.354], [1.96, 1.963, -9.139], [5.881, 1.964, -9.119], [5.882, 5.885, -9.043], [1.966, 5.882, -8.824], [5.881, 0.022, -7.678], [5.881, 3.905, -7.678], [1.961, 0.084, -7.606], [1.962, 3.838, -7.605], [3.941, 3.908, -6.247], [3.94, 0.015, -6.247], [-0.02, 3.908, -6.247], [-0.019, 0.014, -6.247], [3.921, 5.881, -4.852], [3.921, 1.96, -4.852], [0.0, 5.881, -4.852], [0.0, 1.96, -4.852], [5.881, 1.96, -3.465], [5.881, 5.881, -3.465], [1.96, 1.96, -3.465], [1.96, 5.881, -3.465], [5.881, 3.921, -2.079], [5.881, 0.0, -2.079], [1.96, 3.921, -2.079], [1.96, 0.0, -2.079], [0.0, 0.0, -0.693], [0.0, 3.921, -0.693], [3.921, 0.0, -0.693], [3.921, 3.921, -0.693], [0.0, 1.96, 0.693], [0.0, 5.881, 0.693], [3.921, 1.96, 0.693], [3.921, 5.881, 0.693], [1.96, 5.881, 2.079], [1.96, 1.96, 2.079], [5.881, 5.881, 2.079], [5.881, 1.96, 2.079], [1.96, 0.0, 3.465], [1.96, 3.921, 3.465], [5.881, 0.0, 3.465], [5.881, 3.921, 3.465], [3.921, 3.921, 4.852], [3.921, 0.0, 4.852], [7.841, 3.921, 4.852], [7.841, 0.0, 4.852], [3.926, 5.868, 6.233], [3.926, 1.97, 6.232], [7.837, 5.875, 6.256], [7.837, 1.964, 6.256], [1.979, 5.848, 7.63], [1.978, 1.983, 7.629], [5.863, 5.85, 7.648], [5.862, 1.986, 7.647], [2.063, 7.835, 8.964], [5.809, 7.838, 8.986], [1.973, 3.913, 9.077], [5.833, 3.916, 9.102], [0.022, 7.835, 10.21], [-0.001, 3.912, 10.45], [3.931, 7.834, 10.54], [3.885, 3.914, 10.553], [7.674, 6.033, 11.723], [7.674, 1.792, 11.725], [3.925, 5.866, 11.972], [3.925, 1.958, 11.973], [1.769, 7.829, 12.084], [0.318, 3.914, 12.92], [5.95, 5.936, 13.425], [5.95, 1.889, 13.427], [1.918, 2.028, 13.463], [1.918, 5.796, 13.465], [5.886, 3.912, 14.796], [3.957, 1.901, 14.84], [3.957, 5.92, 14.838], [1.955, 7.831, 14.896], [5.954, 7.833, 14.919], [2.099, 3.911, 15.021], [0.038, 1.968, 15.026], [0.036, 5.853, 15.027], [5.872, 1.99, 16.801], [5.871, 5.834, 16.802], [2.049, 1.91, 16.83], [2.048, 5.912, 16.83], [3.937, 7.831, 16.901], [3.991, 3.91, 16.907], [0.072, 7.83, 16.906], [0.015, 3.91, 16.923], [3.97, 5.872, 18.756], [3.97, 1.949, 18.755], [0.039, 5.872, 18.722], [0.039, 1.949, 18.723], [5.922, 7.831, 18.712], [5.93, 3.91, 18.755], [2.007, 7.83, 18.765], [2.002, 3.91, 18.719], [1.999, 1.954, 20.64], [1.998, 5.865, 20.64], [5.927, 1.937, 20.639], [5.928, 5.882, 20.639], [3.977, 7.832, 20.65], [3.957, 3.909, 20.637], [0.033, 7.83, 20.637], [0.055, 3.911, 20.634], [2.002, 7.83, 22.552], [2.004, 3.908, 22.525], [5.929, 7.83, 22.563], [5.929, 3.908, 22.516], [3.965, 1.951, 22.543], [3.966, 5.865, 22.537], [0.045, 1.944, 22.54], [0.045, 5.872, 22.543]]}, "structure_relaxed_in_r2scan": {"lattice_angstrom": [[7.841, 0.0, 0.0], [0.0, 7.841, 0.0], [2.004, 1.952, 39.722]], "species": ["V", "V", "V", "V", "Pd", "Pd", "Pd", "Pd", "Pd", "Pd", "Pd", "Pd", "Pd", "Pd", "Pd", "Pd", "Si", "Si", "Si", "Si", "Pd", "Ge", "Ge", "Ge", "Ge", "Si", "Si", "Si", "Si", "Ge", "Ge", "Ge", "Ge", "Si", "Si", "Si", "Si", "Ge", "Ge", "Ge", "Ge", "Si", "Si", "Si", "Si", "Ge", "Ge", "Ge", "Ge", "Si", "Si", "Si", "Si", "Ge", "Ge", "Ge", "Ge", "Si", "Si", "Si", "Si", "Ge", "Ge", "Ge", "Ge", "Si", "Si", "Si", "Si", "Ge", "Ge", "Ge", "Ge", "Si", "Si", "Si", "Si", "Ge", "Ge", "Ge", "Ge", "Si", "Si", "Si", "Si", "Ge", "Ge", "Ge", "Ge", "Pd", "Pd", "Si", "Si", "Si", "Si", "Pd", "Pd", "Pd", "Pd", "Pd", "Pd", "Pd", "Pd", "Pd", "Pd", "Pd", "Pd", "V", "V", "V", "V", "Pd", "Pd", "Pd", "Pd", "Pd", "Pd", "Pd", "Pd", "V", "V", "V", "V", "Pd", "Pd", "Pd", "Pd", "Pd", "Pd", "Pd", "Pd", "Pd", "Pd", "Pd", "Pd"], "cartesian_positions_angstrom": [[1.956, 5.876, -15.362], [5.886, 5.882, -15.362], [1.965, 1.961, -15.341], [5.878, 1.956, -15.343], [3.912, 3.844, -15.295], [7.853, 3.857, -15.294], [3.927, 0.075, -15.292], [7.837, 0.062, -15.291], [0.008, 5.88, -13.529], [3.914, 5.88, -13.538], [5.882, 3.865, -13.409], [1.961, 7.82, -13.376], [5.882, 0.04, -13.377], [1.961, 3.941, -13.363], [3.876, 1.96, -13.306], [0.046, 1.96, -13.315], [3.896, 7.76, -11.925], [0.025, 7.764, -11.924], [3.908, 4.009, -11.922], [7.855, 4.005, -11.922], [5.879, 5.836, -11.467], [7.829, 1.965, -10.547], [3.934, 1.965, -10.548], [3.725, 5.894, -10.344], [0.195, 5.894, -10.347], [1.961, 1.96, -9.151], [5.881, 1.963, -9.127], [5.881, 5.884, -9.031], [1.959, 5.878, -8.822], [5.881, 0.024, -7.688], [5.881, 3.902, -7.688], [1.96, 0.086, -7.619], [1.96, 3.832, -7.617], [3.94, 3.905, -6.252], [3.939, 0.016, -6.252], [-0.019, 3.905, -6.252], [-0.018, 0.016, -6.252], [3.921, 5.881, -4.852], [3.921, 1.96, -4.852], [0.0, 5.881, -4.852], [0.0, 1.96, -4.852], [5.881, 1.96, -3.465], [5.881, 5.881, -3.465], [1.96, 1.96, -3.465], [1.96, 5.881, -3.465], [5.881, 3.921, -2.079], [5.881, 0.0, -2.079], [1.96, 3.921, -2.079], [1.96, 0.0, -2.079], [0.0, 0.0, -0.693], [0.0, 3.921, -0.693], [3.921, 0.0, -0.693], [3.921, 3.921, -0.693], [0.0, 1.96, 0.693], [0.0, 5.881, 0.693], [3.921, 1.96, 0.693], [3.921, 5.881, 0.693], [1.96, 5.881, 2.079], [1.96, 1.96, 2.079], [5.881, 5.881, 2.079], [5.881, 1.96, 2.079], [1.96, 0.0, 3.465], [1.96, 3.921, 3.465], [5.881, 0.0, 3.465], [5.881, 3.921, 3.465], [3.921, 3.921, 4.852], [3.921, 0.0, 4.852], [7.841, 3.921, 4.852], [7.841, 0.0, 4.852], [3.922, 5.871, 6.238], [3.922, 1.969, 6.237], [7.839, 5.879, 6.269], [7.839, 1.961, 6.268], [1.984, 5.851, 7.648], [1.984, 1.986, 7.648], [5.858, 5.861, 7.657], [5.857, 1.977, 7.656], [2.064, 7.838, 8.997], [5.777, 7.839, 9.026], [1.985, 3.918, 9.097], [5.834, 3.918, 9.095], [0.008, 7.836, 10.223], [-0.006, 3.915, 10.427], [3.913, 7.838, 10.595], [3.912, 3.918, 10.561], [7.601, 6.011, 11.726], [7.604, 1.817, 11.729], [3.95, 5.852, 12.01], [3.95, 1.982, 12.009], [1.673, 7.83, 12.06], [0.409, 3.914, 12.848], [5.944, 5.944, 13.457], [5.943, 1.882, 13.456], [1.929, 2.018, 13.438], [1.927, 5.806, 13.441], [5.959, 3.912, 14.791], [3.955, 1.946, 14.852], [3.954, 5.877, 14.849], [2.018, 7.833, 14.861], [5.911, 7.833, 14.924], [2.056, 3.911, 15.018], [0.048, 1.922, 14.99], [0.048, 5.903, 14.993], [5.879, 2.005, 16.79], [5.876, 5.819, 16.79], [2.044, 1.899, 16.82], [2.047, 5.924, 16.82], [3.941, 7.832, 16.868], [3.98, 3.913, 16.874], [0.064, 7.833, 16.88], [0.016, 3.911, 16.878], [3.971, 5.876, 18.724], [3.971, 1.947, 18.72], [0.039, 5.87, 18.689], [0.039, 1.953, 18.692], [5.925, 7.832, 18.678], [5.931, 3.912, 18.738], [2.006, 7.832, 18.745], [2.005, 3.912, 18.683], [2.004, 1.953, 20.623], [2.0, 5.868, 20.622], [5.926, 1.934, 20.623], [5.93, 5.888, 20.623], [3.987, 7.835, 20.632], [3.95, 3.908, 20.617], [0.024, 7.829, 20.616], [0.066, 3.914, 20.616], [2.001, 7.832, 22.544], [2.004, 3.911, 22.52], [5.932, 7.832, 22.566], [5.929, 3.911, 22.498], [3.966, 1.954, 22.535], [3.966, 5.868, 22.525], [0.045, 1.947, 22.525], [0.046, 5.874, 22.533]]}}], "notes_on_the_results": {"notes": ["the chemical potentials given are in the middle of the range that the two crystals allow; the search could add or remove atoms at those, as if from a reservoir, and the interface energy includes what that gained; had the two crystals been their only source, with pure elements left over, the same cells would give about −0.2 J/m², or less if those elements reacted in turn", "in 3 of its 4 cells the two crystals have mixed, so the interface isn't abrupt: the barrier there is that of the mixed layer found, and not of the contact's own crystal and face, and the interface energy includes the heat of that reaction, as far as this thin cell and short search let it go"]}, "run_times": ["structure search with the learned potential PET-MAD, 4 runs (123 to 156 atoms): 462 to 1,142 s each on 16 vCPUs (AMD EPYC, Intel Xeon).", "r²SCAN relaxation in our DFT code, 4 runs (123 to 156 atoms): 175 to 460 s each on 16 vCPUs (Intel Xeon).", "r²SCAN single point in our DFT code (123 atoms): 489 s on 16 vCPUs (AMD EPYC).", "r²SCAN single point in our DFT code, 3 runs (135 to 156 atoms): 236 to 696 s each on 16 vCPUs (AMD EPYC, Intel Xeon)."]}